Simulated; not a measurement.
{"formula": "EuPa2O6", "space_group": "P-3m1", "property": "band gap", "method": {"name": "HSE06, without phonons or spin–orbit coupling", "program": "our DFT code", "known_error": "In our tests on three rock-salt chalcogenides of divalent europium, HSE06's gap was 1 to 1.5 eV narrower than the measured one, and we have no test on its other compounds."}, "notes": ["With divalent europium this gap depends on the code: VASP's is usually about 0.3 eV narrower than our DFT code's.", "Spin–orbit coupling, which is left out, may narrow this gap, as it does those of UO₃'s forms by 0.4 to 1.0 eV (Wei et al., 2025).", "Without it, HSE06's gaps for four of those are 0.3 to 1.3 eV wider than the measured ones.", "HSE06 with spin–orbit coupling isn't set up here for magnets.", "The remaining notes are on the crystal's structure and ground state.", "Few compounds of Pa have been made, so a missing competing phase is likelier than usual.", "r²SCAN can make the volume of a compound of divalent Eu 5% too small.", "r²SCAN can choose the wrong magnetic order in a metal."], "caution": "The crystal's structure or ground state is in some doubt; see the notes after the results.", "values": {"band_gap_eV": 0.26, "gap_type": "direct", "valence_top_at": "K", "conduction_bottom_at": "K", "least_direct_gap_eV": 0.26, "band_gap_with_spin_orbit_eV": null}, "structure": {"cell": {"a": 3.907, "c": 9.327}, "sites": [["Eu", "1a", 0, 0, 0], ["Pa", "2d", "1/3", "2/3", 0.3316], ["O", "2c", 0, 0, 0.2758], ["O", "2d", "1/3", "2/3", 0.1092], ["O", "2d", "1/3", "2/3", 0.5806]], "relaxed_in": "r²SCAN", "starting_structure": "a guess, made by putting other elements into a known structure and scaling its cell"}, "ground_state": {"method": "r²SCAN", "program": "our DFT code", "energy_above_hull_meV_per_atom": 13, "band_gap_eV": 0.0, "band_gap_with_spin_orbit_eV": 0.0, "magnetic_order": "ferromagnetic", "kind_of_order_is_decided_in_this_method": false}, "notes_on_the_results": {"notes": ["Both edges belong to the majority spin.", "The remaining notes are on the crystal's structure and ground state.", "The crystal lies 13 meV per atom above another structure of this formula, one built by analogy in space group Immm.", "The magnetic order is undecided, since the lowest states are too close to rank with confidence.", "r²SCAN puts europium's filled 4f states too high, which often closes a gap, and then makes its magnetic order unreliable. In that functional the crystal's electrons nearly fill whole bands, so the real one may well be a semiconductor.", "Spin–orbit coupling takes the ground state's density of states at the Fermi level from 0.64 to 0.90 per eV per atom. So large a change may come from a sharp peak, and is then unreliable."]}, "run_times": {"this_property": ["Our DFT code, HSE06 single point with band energies, 3 runs (9 atoms, 144 k-points, spin-polarised): from 3.5 min (bands at 4 k-points) to 6.1 min (bands at 8 k-points) on 16 vCPUs (Intel Xeon), summing to 13 min.", "Our DFT code, PBEsol+U single point, 2 runs (9 atoms, 36 k-points, spin-polarised): 14 to 16 s each on 4 vCPUs (Intel Xeon).", "Our DFT code, PBEsol+U search for the lowest filling of the orbitals (9 atoms, 36 k-points, spin-polarised, light settings): 11 s on 4 vCPUs (Intel Xeon).", "Our DFT code, HSE06 single point with band energies, with its SCF unconverged (9 atoms, 144 k-points, bands at 8 k-points, spin-polarised): 65 s on 16 vCPUs (Intel Xeon).", "Together these used 3.8 vCPU-hours."]}}